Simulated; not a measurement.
{"formula": "Sr2Pd4CuAs3", "space_group": "P-4m2", "property": "relaxed structure and formation energy", "method": {"name": "r²SCAN", "program": "dft", "known_error": "On compounds other than oxides and halides in our tests, it missed measured formation enthalpies by 0.06 eV per atom and volumes by 1.6% on average. Its competing phases and elements may have used any of our builds. Put on one zero, their energies agreed within 0.13 meV per atom in nine of ten, but about one magnetic run in fifty ended in another state."}, "notes": ["A learned potential took the relaxation's first steps, and DFT finished it. No distortion of lower symmetry was looked for, except any that an order of spins or orbitals brings, so the crystal may be unstable against one.", "The hull is built from a list of measured and predicted phases of these elements, in the same method. Most of those were relaxed by a learned potential and then loosely by DFT, which in a few left the potential's cell as it was.", "In our tests the cohesive energies of 22 transition metals missed by 0.4 eV per atom on average, and a compound carries its elements' errors in proportion.", "The states at the Fermi level are averaged over about 0.1 eV.", "A label such as Pd1 counts that element's sites, in the structure's order.", "The formation energy is relative to fcc Sr (ferromagnetic in r²SCAN, unlike the real metal; the moments lower that metal by about 8 meV per Sr atom), fcc Pd (ferromagnetic in r²SCAN, unlike the real metal; the moments lower that metal by about 10 meV per Pd atom), fcc Cu and black As (not its usual form).", "Our list of phases has no other structure of this formula, so none was compared."], "structure": {"cell": {"a": 4.4, "c": 10.024}, "sites": [["Sr", "2g", 0, 0.5, 0.2532], ["Pd", "1a", 0, 0, 0], ["Pd", "1b", 0.5, 0.5, 0], ["Pd", "2g", 0, 0.5, 0.6191], ["Cu", "1c", 0.5, 0.5, 0.5], ["As", "1d", 0, 0, 0.5], ["As", "2g", 0, 0.5, 0.8677]], "relaxed_in": "r²SCAN", "before_relaxation": {"source": "a calculated one from the Alexandria database", "space_group": "P-4m2", "cell": {"a": 4.439, "c": 10.123}, "sites": [["Sr", "2g", 0, 0.5, 0.2543], ["Pd", "1a", 0, 0, 0], ["Pd", "1b", 0.5, 0.5, 0], ["Pd", "2g", 0, 0.5, 0.6218], ["Cu", "1c", 0.5, 0.5, 0.5], ["As", "1d", 0, 0, 0.5], ["As", "2g", 0, 0.5, 0.869]]}}, "values": {"formation_energy_eV_per_atom": -0.755, "energy_above_hull_meV_per_atom": 46, "cohesive_energy_eV_per_atom": 4.0, "band_gap_eV": 0.0, "states_at_fermi_level_per_eV_per_atom": 0.48, "unenhanced_sommerfeld_coefficient_mJ_per_K2_per_mol_of_atoms": 1.12, "density_g_per_cm3": 7.61, "volume_Å3_per_atom": 19.41, "magnetic_order": "none", "dimensions_of_bonding": 3, "is_polar": false, "nearest_neighbours_Å": {"Pd–As": 2.49, "Pd–Cu": 2.5, "Sr–Cu": 3.31}, "neighbours": {"Sr": "2 Cu at 3.31 Å, 6 As (2 at 3.31 and 4 at 3.34 Å) and 8 Pd at 3.36 Å [SrAs₆ trigonal prism; 1 more As at 3.86 Å]", "Pd1 and Pd2": "4 As at 2.57 Å, 4 Pd at 3.11 Å and 4 Sr at 3.36 Å [PdAs₄ tetrahedron, angles 105 to 118°]", "Pd3": "3 As (1 at 2.49 and 2 at 2.50 Å), 2 Cu at 2.50 Å and 4 Sr at 3.36 Å", "Cu": "4 Pd at 2.50 Å and 4 Sr at 3.31 Å", "As1": "4 Pd at 2.50 Å and 4 Sr at 3.31 Å [distorted AsPd₄Sr₄ triangular dodecahedron]", "As2": "5 Pd (1 at 2.49 and 4 at 2.57 Å) and 4 Sr at 3.34 Å"}, "lowest_mixture_of_other_formulas": [{"formula": "Sr2Pd4As3", "space_group": "I-4m2", "share_of_atoms": 0.9, "formation_energy_eV_per_atom": -0.89, "structure_is_from": "our own calculations"}, {"formula": "Cu", "share_of_atoms": 0.1}], "energy_above_that_mixture_meV_per_atom": 46}, "notes_on_the_results": {"notes": ["Through its 6 As, Sr shares faces with 2 Sr, edges with 2 Sr and 9 Pd, and corners with 8 Sr (Sr–As–Sr 124 to 137°) and 10 Pd. Through their 4 As, Pd1 and Pd2 each share edges with 4 Sr and 4 Pd, and corners with 8 Sr and 8 Pd (Pd–As–Pd 118 to 121°). Through its 3 As, Pd3 shares edges with 5 Sr, and corners with 2 Sr and 10 Pd (Pd–As–Pd 103 to 123°). That count leaves out Cu.", "No lower state came from starting with parallel or opposed spins."]}, "run_times": {"relaxation_and_ground_state": ["The learned potential PET-MAD, first guess at the structure, which DFT may not use (10 atoms): 14 s on 4 vCPUs (AMD EPYC).", "r²SCAN single point, 9 runs (10 atoms): from 13 s (196 k-points, light settings) to 28 s (486 k-points) on 4 vCPUs (AMD EPYC), summing to 3.1 min.", "r²SCAN single point, 3 runs (20 atoms, spin-polarised, light settings): from 19 s (98 k-points) to 41 s (128 k-points) on 16 vCPUs (AMD EPYC), summing to 82 s.", "r²SCAN relaxation (10 atoms, 196 k-points, 4 steps): 26 s on 4 vCPUs (AMD EPYC).", "r²SCAN single point with band energies (10 atoms, 256 k-points, bands at 126 k-points): 19 s on 16 vCPUs (AMD EPYC).", "Together these used 42 vCPU-minutes."]}}